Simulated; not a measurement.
{"formula": "TaCoGe", "space_group": "Pnma", "property": "Seebeck coefficient against doping and temperature", "of": {"carriers": "electrons"}, "method": {"name": "Boltzmann equation at a constant relaxation time, on HSE06's bands with spin–orbit coupling, as our own script fitted them to its levels and r²SCAN's", "program": "The DFT code and BoltzTraP2 26.3.1", "known_error": "In our tests on five undoped semimetals at 300 K, it had the wrong sign in two, and missed the measured coefficients by 8 to 79 μV/K, while it gave another, Fe₂VAl, a false gap of about 1 eV. In later tests with the DFT code on ScAs and WSi₂, whose bands overlap by over 1 eV, it had the right signs, and missed their small coefficients by up to 7 μV/K. Our only test on a doped crystal whose bands overlap by over 0.1 eV in r²SCAN was Cu₃SbSe₄, which is really a semiconductor, and there it missed measured coefficients by up to 370 μV/K."}, "notes": ["BoltzTraP2 interpolated the bands from 747 k-points that symmetry leaves distinct, and misses further points near the edges by about 10 meV.", "Each mass is that of one parabolic band with as many electrons and the same conductivity or Seebeck coefficient. Those are of the electrons alone, and count the undoped crystal's own among them.", "The values without an axis are for grains of all orientations side by side.", "While one sign of carrier conducts, the coefficient depends on how the relaxation time changes with energy, and not on its length. The second set of values has scattering in proportion to the density of states, which in doped crystals missed measurements by more, nearly always falling short, and sometimes had the wrong sign. Among undoped semimetals it had the measured sign in CoSi, NbP, NbAs, TaAs and ScAs, but on r²SCAN's bands not in Fe₂VAl.", "Doping only moves the Fermi level in the static crystal's bands, which is crude at 10²¹ per cm³. Phonon drag and polarons are left out, and whether the crystal can be so doped or so heated isn't calculated.", "The remaining notes are on the crystal's structure and ground state.", "A real form can lie above another if it is made at high pressure or temperature. DFT can also misrank two forms, as r²SCAN puts rutile above anatase, and hcp Co above bcc.", "r²SCAN puts the magnetic metals Cr, Fe and Co too low in energy beside many of their compounds, so one that has been made can seem unstable, most of all where that element is among its competing phases."], "caution": "Some of these results are doubtful; see the notes after them.", "values": {"net_doping_per_cm3": [1e+18, 1e+19, 1e+20, 1e+21], "seebeck_coefficient_microvolt_per_K": {"300 K": [10, 10, 9, -12], "600 K": [8, 8, 6, -16], "900 K": [5, 4, 3, -16]}, "seebeck_coefficient_with_scattering_by_density_of_states_microvolt_per_K": {"300 K": [-4, -4, -4, -10], "600 K": [-14, -14, -14, -15], "900 K": [-16, -16, -16, -14]}, "seebeck_coefficient_by_axis_microvolt_per_K": {"a": {"300 K": [11, 11, 10, -9], "600 K": [9, 9, 7, -16], "900 K": [4, 4, 1, -21]}, "b": {"300 K": [7, 6, 5, -15], "600 K": [-2, -2, -3, -20], "900 K": [-7, -7, -8, -22]}, "c": {"300 K": [17, 17, 15, -9], "600 K": [25, 24, 22, -6], "900 K": [26, 26, 24, 0]}}, "conductivity_over_relaxation_time_1e18_per_ohm_m_s": {"300 K": [54, 54, 53, 54], "600 K": [57, 57, 57, 58], "900 K": [62, 62, 62, 63]}, "conductivity_over_relaxation_time_by_axis_1e18_per_ohm_m_s": {"a": {"300 K": [39, 39, 39, 38], "600 K": [41, 41, 41, 41], "900 K": [44, 44, 44, 46]}, "b": {"300 K": [82, 82, 81, 85], "600 K": [86, 86, 86, 91], "900 K": [91, 91, 92, 97]}, "c": {"300 K": [41, 41, 40, 39], "600 K": [45, 45, 44, 43], "900 K": [49, 49, 49, 47]}}, "undoped_seebeck_coefficient_microvolt_per_K": {"300 K": 10, "600 K": 8, "900 K": 5}, "undoped_seebeck_coefficient_with_scattering_by_density_of_states_microvolt_per_K": {"300 K": -4, "600 K": -14, "900 K": -16}, "undoped_seebeck_coefficient_by_axis_microvolt_per_K": {"a": {"300 K": 11, "600 K": 9, "900 K": 4}, "b": {"300 K": 7, "600 K": -2, "900 K": -7}, "c": {"300 K": 17, "600 K": 25, "900 K": 26}}, "undoped_conductivity_over_relaxation_time_1e18_per_ohm_m_s": {"300 K": 54, "600 K": 57, "900 K": 62}, "undoped_conductivity_over_relaxation_time_by_axis_1e18_per_ohm_m_s": {"a": {"300 K": 39, "600 K": 41, "900 K": 44}, "b": {"300 K": 82, "600 K": 86, "900 K": 91}, "c": {"300 K": 41, "600 K": 45, "900 K": 49}}, "undoped_carriers_of_each_sign_per_cm3": {"300 K": 6.6e+20, "600 K": 7.8e+20, "900 K": 9.6e+20}, "fermi_level_above_the_conduction_band_bottom_eV": {"300 K": [0.26, 0.26, 0.27, 0.35], "600 K": [0.27, 0.27, 0.28, 0.35], "900 K": [0.28, 0.28, 0.28, 0.35]}, "conductivity_mass_in_electron_masses": {"300 K": [0.6, 0.6, 0.62, 0.75], "600 K": [0.67, 0.67, 0.68, 0.8], "900 K": [0.77, 0.77, 0.78, 0.88]}, "seebeck_mass_in_electron_masses": {"300 K": [0.91, 0.91, 0.92, 1.1], "600 K": [1.0, 1.0, 1.0, 1.1], "900 K": [1.1, 1.1, 1.1, 1.2]}, "highest_power_factor_over_relaxation_time_1e10_W_per_m_K2_s": {"300 K": 0.75, "600 K": 1.5, "900 K": 1.7}, "doping_at_that_power_factor_per_cm3": {"300 K": 1e+21, "600 K": 1e+21, "900 K": 1e+21}, "seebeck_coefficient_at_that_power_factor_microvolt_per_K": {"300 K": -12, "600 K": -16, "900 K": -16}, "overlap_of_these_bands_eV": 0.55}, "structure": {"cell": {"a": 6.278, "b": 3.718, "c": 7.081}, "sites": [["Ta", "4c", 0.0205, 0.25, 0.1832], ["Co", "4c", 0.1394, 0.25, 0.5634], ["Ge", "4c", 0.2695, 0.25, 0.8819]], "relaxed_in": "r²SCAN", "starting_structure": "a calculated one from the Materials Project"}, "ground_state": {"method": "r²SCAN", "program": "dft", "energy_above_hull_meV_per_atom": 111, "magnetic_order": "none"}, "notes_on_the_results": {"notes": ["The bands are r²SCAN's, corrected by a fit to HSE06's own levels at 66 k-points. Near the edges the fit misses a point that is left out of it by about 30 meV, on average.", "The bands have an overlap of 0.55 eV, against an overlap of 0.21 eV in r²SCAN with spin–orbit coupling. A narrow gap or an overlap can change much with the method, and these results with it.", "Within 0.3 eV of their bottom, the conduction bands have minima at a point near k = (0.38, 0, 0.43) (4 valleys). Here k is in the reciprocal axes of the conventional cell. Near the valence band's top the fit misses one of HSE06's own levels by 58 meV. Valleys with a barrier of under 15 meV between them count as one.", "If the real crystal has a gap, even HSE06 may leave it too narrow or closed, since the structure was relaxed without one, which can move the bonds that set it.", "The undoped crystal's own electrons and holes change the coefficient by 10 μV/K or more up to 10²¹ per cm³ at 300 K, up to 10²¹ at 600 K and up to 10²¹ at 900 K, and the second set's often at heavier doping and lower temperature too. Those values, of which some even have their sign reversed, hang on the overlap, and on giving electrons and holes the same relaxation time.", "The undoped values hang on the overlap, and the coefficient above all on the assumption that electrons and holes have the same relaxation time. At 300, 600 and 900 K the two sets disagree even in its sign, so the bands alone don't settle it.", "The highest power factor is sought among the dopings of 10¹⁷ to 10²¹ per cm³ that give the coefficient the carriers' own sign, and leave the Fermi level within 0.5 eV of the overlap. At 300, 600 and 900 K it is still rising at one of those limits. At 300, 600 and 900 K its coefficient is under 100 μV/K in size, so the carriers' own conduction of heat would leave a poor thermoelectric.", "The remaining notes are on the crystal's structure and ground state.", "The crystal lies 111 meV per atom above another structure of this formula, one from Alexandria in space group F-43m."]}, "run_times": {"this_property": ["r²SCAN+SOC single point with band energies, 14 runs (12 atoms, 320 k-points): from 27 s (bands at 12 k-points) to 56 s (bands at 76 k-points) on 16 vCPUs (AMD EPYC), summing to 10 min.", "Gaussian-process model of a hybrid's correction to the bands, 5 runs: 2 to 3 s each on 4 vCPUs, summing to 14 s.", "HSE06+SOC single point with band energies, 9 runs (12 atoms, 45 k-points, bands at 6 k-points, light settings): 4.9 to 8.6 min each on 32 vCPUs, summing to 59 min.", "BoltzTraP2, band interpolation and Boltzmann transport (12 atoms, 13 bands, 747 irreducible k-points): 24 s on 4 vCPUs (Intel Xeon).", "BoltzTraP2, band interpolation and search for valleys (12 atoms, 13 bands, 747 irreducible k-points): 20 s on 4 vCPUs (Intel Xeon).", "Together these used 34 vCPU-hours."]}}